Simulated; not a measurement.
{"formula": "BaNiF4", "space_group": "Cmc2_1", "property": "relaxed structure and ground state", "method": {"name": "r²SCAN+rVV10", "program": "dft", "in_general": "The crystal is relaxed with density functional theory in a plane-wave PAW code, using r²SCAN+rVV10, with spin. That is r²SCAN, a meta-GGA functional, with the nonlocal rVV10 term for dispersion forces. DFT starts from a learned potential's guess (PET-MAD or PET-OMat) where that lies near the starting structure, and from the starting structure too where the guess goes far. A few collinear magnetic orders are tried wherever a moment survives, and the relaxation keeps the starting symmetry unless such an order lowers it. All this is at 0 K, for perfectly ordered crystals, without zero-point energy, spin–orbit coupling or a Hubbard U."}, "values": {"volume_Å3_per_atom": 14.13, "density_g_per_cm3": 5.33, "formation_energy_eV_per_atom": -3.279, "cohesive_energy_eV_per_atom": 5.06, "band_gap_eV": 3.21, "least_direct_gap_eV": 3.21, "magnetic_order": "antiferromagnetic", "net_spin_moment_μB_per_formula_unit": 0.0, "largest_atomic_spin_moment_μB": 1.68}, "structure": {"cell": {"a": 4.155, "b": 14.219, "c": 5.739}, "sites": [["Ba", "4a", 0, 0.1423, 0], ["Ni", "4a", 0, 0.4092, 0.031], ["F", "4a", 0, 0.0822, 0.5307], ["F", "4a", 0, 0.301, 0.2407], ["F", "4a", 0, 0.3267, 0.7622], ["F", "4a", 0, 0.4783, 0.3339]], "relaxed_in": "r²SCAN+rVV10", "starting_structure": "a measured one from the Crystallography Open Database", "before_relaxation": {"space_group": "Cmc2_1", "cell": {"a": 4.159, "b": 14.492, "c": 5.808}, "sites": [["Ba", "4a", 0, 0.1458, 0], ["Ni", "4a", 0, 0.4122, 0.0363], ["F", "4a", 0, 0.0798, 0.5411], ["F", "4a", 0, 0.302, 0.2384], ["F", "4a", 0, 0.3329, 0.7665], ["F", "4a", 0, 0.4757, 0.3497]]}}, "measured": ["Measured at an unlisted temperature: a = 4.159 Å, b = 14.492 Å and c = 5.808 Å (Kim et al., Journal of the American Chemical Society, 2010; COD 4103705). The relaxed volume is 3.1% smaller. In the measured cell, the relaxed fractional coordinates put every atom within 0.09 Å of its measured place."], "notes_on_the_results": {"notes": ["Relaxed BaNiF₄: space group Cmc2_1, 12 atoms in the primitive cell, 14.13 Å³ per atom, 5.33 g/cm³", "Neighbours: Ba has 11 F at 2.60 to 3.20 Å [2 more F at 3.66 Å]. Ni has 6 F at 1.94 to 2.08 Å [NiF₆ octahedron, angles 81 to 96°]. F1 has 2 Ni at 2.08 Å (173° apart) and 3 Ba (1 at 2.83, 1 at 3.16 and 1 at 3.20 Å). F2 has 1 Ni at 1.95 Å and 3 Ba (1 at 2.65 and 2 at 2.68 Å). F3 has 1 Ni at 1.94 Å and 3 Ba (2 at 2.60 and 1 at 2.96 Å). F4 has 2 Ni at 1.96 and 2.00 Å (155° apart) and 2 Ba at 2.86 Å. The shortest Ba–Ni distance is 3.48 Å and Ni–Ni 3.86 Å.", "Formation energy: −3.279 eV per atom, from bcc Ba (space group Im-3m), ferromagnetic fcc Ni (space group Fm-3m) and F₂ molecules.", "Magnetism: antiferromagnetic, with no net moment. Spins are opposed in all of the Ni–Ni pairs at 3.86 Å and in all at 4.15 Å. The spins form alternating (112) layers, 2.3 Å apart. The pairs that F bridges at over 140° are Ni–F–Ni at 3.86 Å (155°) and 4.15 Å (173°), all opposed. The moments within atomic spheres, whose radii are about 0.4 of each atom's shortest bond and so grow with it, are Ni ±1.68, F2 ±0.04, F3 ±0.04 μB.", "This is the lowest state found from ten collinear starts. On the structure relaxed from parallel spins, rougher runs with fewer k-points give the states these energies in meV per Ni, by the share of Ni–Ni pairs that are opposed: this order (all at 3.85 Å, all at 4.16 Å, none at 5.74 Å and half at 5.77 Å), −49; half at 3.85 Å, all at 4.16 Å, all at 5.74 Å and half at 5.77 Å, −40; none at 3.85 Å, all at 4.16 Å, none at 5.74 Å and half at 5.77 Å, −31; all at 3.85 Å, none at 4.16 Å, none at 5.74 Å and none at 5.77 Å, −19.7; parallel, 0. With each relaxed and with the full k-points, this state lies 52 meV per Ni below parallel spins. The list leaves out further states, from −19.7 up.", "Band gap (r²SCAN+rVV10): 3.21 eV, direct. That is in the zone of the magnetic cell, which is twice as large as the crystal's primitive cell and folds its bands."]}, "run_times": {"this_calculation": ["r²SCAN+rVV10 single point, 6 runs: from 15 s (12 atoms, 48 k-points, light settings) to 48 s (24 atoms, 24 k-points, spin-polarised, light settings) on 4 vCPUs, summing to 2.6 min.", "r²SCAN+rVV10 single point, 7 runs (spin-polarised): from 7 s to 36 s (both of those: 24 atoms, 24 k-points, light settings) on 16 vCPUs, summing to 1.9 min.", "r²SCAN+rVV10 relaxation, 2 runs (spin-polarised, 6 steps): 11 s (24 atoms, 24 k-points) and 16 s (12 atoms, 48 k-points) on 16 vCPUs.", "r²SCAN+rVV10 single point with band energies, 2 runs (24 atoms, 120 k-points, spin-polarised): 25 s (bands at 25 k-points) and 69 s (bands at 85 k-points) on 16 vCPUs.", "Together these used 73 vCPU-minutes."]}}